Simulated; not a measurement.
{"formula": "LaCeCu2O2Se2", "space_group": "P4mm", "property": "magnetic ground state among collinear orders", "method": {"name": "r²SCAN", "program": "dft", "known_error": "On compounds of Ce, Yb and the actinides in our tests, it told rightly whether a magnet has a net moment or is an antiferromagnet in 29 of 41, and gave moments to 30 of 43 that have no magnetic order. Its competing phases and elements may have used any of our builds. Put on one zero, their energies agreed within 0.13 meV per atom in nine of ten, but about one magnetic run in fifty ended in another state."}, "notes": ["The moments are spins alone, and a site's is that within a sphere whose radius is about 0.4 of its atom's shortest bond.", "r²SCAN leaves the 4f electron of trivalent Ce at the Fermi level, which can make an insulator a metal. A partly filled 4f shell has several states in r²SCAN, and a calculation can end in one that is up to 0.1 eV per atom above the lowest. r²SCAN binds monovalent Cu in oxides too weakly against divalent Cu and the metal, by about 0.1 eV for each Cu atom in our test against measurement. So it makes Cu₂O unstable against CuO and Cu, though the real one is stable.", "Beside the open 4f shell of trivalent Ce, Eu or Yb, the gap in r²SCAN usually opens at the 4f levels, and was 4 to 8 times too narrow in our tests on five oxides.", "The moment on Ce is the spin alone, without the orbital moment, which opposes the spin and is usually larger."], "caution": "Some of these results are doubtful; see the notes after them.", "structure": {"cell": {"a": 4.037, "c": 8.797}, "sites": [["La", "1a", 0, 0, 0], ["Ce", "1b", 0.5, 0.5, 0.2796], ["Cu", "2c", 0.5, 0, 0.6383], ["O", "2c", 0.5, 0, 0.1425], ["Se", "1a", 0, 0, 0.471], ["Se", "1b", 0.5, 0.5, 0.808]], "relaxed_in": "r²SCAN", "starting_structure": "a calculated one from the Open Quantum Materials Database"}, "values": {"magnetic_order": "ferromagnetic", "kind_of_order_is_decided_in_this_method": false, "net_moment_μB_per_formula_unit": 1.0, "magnetisation_T": 0.081, "site_moments_μB": {"Ce": 0.92}, "list_of_orders_from_another_structure_or_filling": [{"order": "spins opposed in 1/4 of the Ce–Ce pairs at 4.03 Å and half at 8.81 Å", "energy_meV_per_magnetic_atom": -69}, {"order": "parallel spins", "energy_meV_per_magnetic_atom": 0}, {"order": "spins opposed in half of the Ce–Ce pairs at 4.03 Å and all at 8.81 Å", "energy_meV_per_magnetic_atom": 1.8}, {"order": "spins opposed in half of the Ce–Ce pairs at 4.03 Å and none at 8.81 Å", "energy_meV_per_magnetic_atom": 2.0}, {"order": "spins opposed in all of the Ce–Ce pairs at 4.03 Å and none at 8.81 Å", "energy_meV_per_magnetic_atom": 22}]}, "ground_state": {"method": "r²SCAN", "program": "dft", "energy_above_hull_meV_per_atom": 23}, "notes_on_the_results": {"notes": ["By their coarse meshes of k-points, the list's energies can be several meV off.", "The magnetic order is undecided, since the lowest states are too close to rank with confidence. One of them has opposed spins and no net moment, and the values are for another.", "This is the lowest state found from eight collinear starts. The list's distances and energies, per Ce, are from rougher runs with fewer k-points, on the structure to which parallel spins first relaxed. With the two compared states relaxed and with the full k-points, the best other state lies 0.3 meV per Ce higher. The gap depends on the order: in r²SCAN and on the same k-points, another state, with opposed spins and no net moment, has a gap that is 0.11 eV wider. The list leaves out further states, from +17.9 up.", "Parallel spins gain 90 meV per Ce by a distortion that changes the crystal's symmetry, to which an opposed order led, and the comparison allows for that. Much of that gain may come from another filling of the f orbitals, and not from the atoms' moves.", "A distortion to a lower symmetry shifts atoms by up to 0.01 Å, which is averaged out in the structure that is given.", "The list is from before parallel spins gained 90 meV per Ce, so its differences hold much of that gain, and aren't couplings of the spins."]}}